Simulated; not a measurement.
{"material": "amorphous Si₅₇Y₂₇Zr₁₆ oxide", "nominal_atomic_percent": {"O": 65.1, "Si": 19.9, "Y": 9.42, "Zr": 5.58}, "how_its_cells_were_made": "The learned potential PET-MAD-S 1.6 cooled 6 melts of about 101 atoms (starting temperature 3600 to 4500 K) at 78 to 98 K/ps, with its pressure corrected to DFT's, to 45% of their starting temperature, and then to 300 K in a few ps. VASP, in r²SCAN+rVV10 without spin, then relaxed each glass's atoms and volume at 0 K. Springs kept the hot anions from pairing. So fast a quench leaves more disorder than a real glass has, and the composition may really crystallise or unmix.", "cell": "Number 2 of 6. One cell's values scatter about the glass's.", "atoms_in_the_cell": {"O": 65, "Si": 20, "Y": 10, "Zr": 5}, "structure": {"method": "A learned potential's quench, last relaxed in r²SCAN+rVV10 by our DFT code.", "cubic_cell_side_angstrom": 11.07, "positions_angstrom": {"O": [[7.77, 0.36, 7.11], [10.94, 2.76, 3.87], [2.15, 10.08, 9.97], [3.15, 1.59, 5.0], [6.2, 9.11, 5.97], [3.74, 9.86, 2.8], [9.16, 10.47, 9.06], [3.26, 8.42, 8.39], [9.78, 4.96, 2.33], [6.71, 5.04, 6.65], [11.06, 1.4, 7.57], [7.63, 2.56, 5.86], [6.34, 9.17, 3.31], [2.58, 1.13, 0.61], [5.23, 3.86, 4.76], [3.26, 6.1, 0.83], [5.61, 0.38, 2.07], [4.73, 3.81, 1.65], [9.64, 7.72, 2.63], [0.53, 6.41, 1.24], [0.42, 2.7, 1.15], [5.31, 1.26, 6.58], [9.29, 2.26, 1.99], [7.99, 7.37, 6.77], [10.84, 6.26, 7.14], [7.12, 2.6, 0.37], [10.67, 8.68, 5.77], [3.9, 5.73, 5.97], [1.19, 9.31, 3.31], [7.87, 11.06, 11.02], [8.63, 5.66, 4.75], [6.49, 7.06, 10.4], [1.86, 7.28, 6.11], [3.68, 10.21, 5.92], [1.32, 2.04, 9.78], [2.48, 3.85, 0.3], [2.37, 8.35, 1.4], [9.74, 2.73, 9.52], [2.67, 4.6, 2.96], [7.06, 2.48, 3.16], [4.54, 2.2, 10.22], [10.7, 0.21, 5.15], [6.78, 2.21, 8.95], [8.73, 10.64, 2.63], [0.58, 3.96, 8.27], [8.53, 9.55, 5.01], [3.24, 7.49, 3.91], [9.84, 3.87, 6.43], [5.09, 10.74, 9.47], [5.46, 7.4, 7.71], [10.61, 10.55, 0.17], [7.61, 5.5, 0.89], [6.66, 0.3, 4.67], [1.27, 4.31, 5.82], [8.25, 5.01, 9.56], [0.62, 8.7, 8.07], [6.95, 9.21, 8.55], [2.96, 1.06, 7.6], [1.63, 7.48, 10.19], [0.27, 0.49, 2.61], [5.8, 4.49, 10.07], [5.55, 8.98, 0.92], [0.49, 6.31, 3.86], [8.81, 8.59, 11.03], [6.13, 6.52, 4.9]], "Si": [[1.9, 6.97, 0.63], [0.44, 7.69, 6.7], [9.22, 10.08, 10.65], [3.36, 4.59, 1.47], [5.27, 9.88, 2.22], [6.84, 1.2, 6.04], [2.63, 8.66, 3.03], [5.99, 2.89, 10.29], [0.07, 2.48, 8.77], [3.8, 0.7, 6.22], [10.56, 6.36, 2.58], [1.87, 8.69, 9.13], [10.82, 1.98, 2.46], [7.54, 6.22, 5.71], [6.99, 9.78, 4.7], [0.09, 4.69, 6.9], [1.74, 2.46, 0.24], [6.98, 5.56, 10.44], [6.73, 8.26, 7.29], [5.36, 5.18, 5.59]], "Y": [[9.9, 10.44, 6.98], [4.9, 2.44, 3.29], [8.16, 3.61, 7.85], [7.62, 7.72, 1.4], [1.36, 10.42, 1.1], [5.07, 8.48, 9.74], [3.91, 8.09, 6.23], [9.14, 3.91, 0.42], [8.79, 3.62, 4.12], [0.98, 1.91, 5.57]], "Zr": [[7.12, 0.14, 9.08], [3.4, 0.74, 9.53], [10.24, 9.84, 3.79], [2.21, 5.68, 4.6], [7.6, 1.04, 1.87]]}}, "density": {"method": "The volume that VASP's r²SCAN+rVV10 gave after the learned potential's quench.", "known_error": "It was 4% from the measured density (root mean square) in 45 oxide glasses and dense films.", "g_per_cm3": 3.61}, "thermal_conductivity": {"method": "Calculated by the harmonic theory of Allen and Feldman, in r²SCAN+rVV10 without spin, by our plane-wave PAW DFT code. That relaxed the cell's atoms again at its volume, to 0.003 eV/Å, and found its force constants by perturbation theory, at 500 eV and Γ. They were interpolated to 4×4×4 wavevectors, with the long-ranged forces of the Born charges. A mode's diffusivity sums its couplings to the others by the heat flux, and we gave that sum's delta function a Gaussian's standard deviation of 1.3 meV, which is four spacings of the lower half of the modes. The modes have Bose–Einstein statistics, and the structure is frozen at every temperature. Anharmonicity, the long free paths of sound waves, any electrons' heat and a film's interfaces are left out.", "known_error": "It usually reads low, and it failed its check on films. For about 55 bulk oxide glasses at room temperature, it gave a median 0.8 of the measured value, and 0.65 to 1.1 for eight in ten. About a quarter of those were measured as diffusivities, which we multiplied by our own heat capacities. For 19 oxide and nitride films the median was 0.8 too, but that range was 0.5 to 1.6, and it predicted the changes between one laboratory's films no better than assuming none. In–Zn and In–Ga–Zn oxides read 0.45 to 0.75, and no oxide of Hf or Zr could be checked. Other temperatures are nearly unchecked, and the cold values can be much lower still, as Si₃N₄'s was at 100 K.", "at_300_k_w_per_m_k": 0.7, "along_x_y_and_z_at_300_k_w_per_m_k": [0.67, 0.713, 0.716], "by_temperature_w_per_m_k": {"100 K": 0.382, "150 K": 0.508, "200 K": 0.593, "250 K": 0.654, "300 K": 0.7, "400 K": 0.763, "500 K": 0.802, "600 K": 0.828}}, "dielectric_response": {"method": "Perturbation theory in r²SCAN+rVV10 by our DFT code, on a shifted 2×2×2 mesh, with the ions' part from the harmonic modes at Γ. One soft mode can dominate that part in a cell.", "known_error": "These weren't themselves checked against measurements. In 356 oxide cells both constants were a median 2% above those of a method in VASP, whose static constant erred by about 25% against measured oxides. That one was 1.6 to 1.8 times too high for five of nine films with much La or Zr, and only 0.4 to 0.6 of the four highest measured constants, those of Nb₂O₅, SrTa₂O₆, LaLuO₃ and a bismuth borate.", "electronic_dielectric_constant": 2.98, "static_dielectric_constant": 9.52, "mean_born_charges_e": {"O": -1.94, "Si": 3.27, "Y": 3.67, "Zr": 4.78}}, "run_times": ["r²SCAN+rVV10 relaxation, perturbation theory with a field and Allen–Feldman sums in our DFT code (100 atoms): 509 s on 16 vCPUs (AMD EPYC)."]}